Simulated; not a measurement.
{"series": "H beside C on the N site of GaN in a stack of SiO₂ on the polar faces of GaN, by its depth at interface 1, the Ga face, (0001), of GaN under SiO₂", "what_changes": "its depth, and with it the local bonds and strain, which differ from site to site", "about": "These values are gathered from the members' own records, and the series may have further members that aren't given here. A pair of members is compared in the methods that have both. The methods disagree on it if two put it in opposite orders, each by more than any stated margin, and it's otherwise too close to tell if one is within that margin. Signs are counted likewise. A percentage is null where the mean size is within the margin. Agreement between methods doesn't show that they're right.", "quantities": [{"quantity": "the binding energy against the free atoms or radicals, in eV, with the Fermi level at mid-gap in GaN", "methods_and_checks": ["Plane-wave PAW DFT, with waves that fade out about a cutoff of 510 eV and end at 561, the one k-point (¼, ¼, ¼) and 0.01 eV of Gaussian smearing. The meta-GGA r²SCAN and the screened hybrid HSE06 each relaxed all the atoms, at a fixed lattice. The learned potential PET-MAD proposed the forms. Each defect is in its lowest held charge, and a group such as OH is whole unless a note says otherwise. A layer's band edges are calculated apart, in the same functional on a k-mesh, and lined up by the potential at its inner atoms. They are the bulk material's, and lack a thin layer's confinement, though a monolayer's are those of the lone sheet. A crystal's have r²SCAN's shift from spin–orbit coupling, which nothing else has, and a glass's lie in the tails of its bands. Against 10 measured activation energies of H₂'s reaction with dangling bonds and of the H's loss, with zero-point terms, HSE06 was 0.35 eV off on average (16% of their size). That missed our marks, but beat predicting no change between like cases. The others' mean misses were: HISS 0.36 eV (17%), r²SCAN 0.39 eV (18%). At the Si and Ge of a channel, its barriers counted from H₂ in the gas were on average 0.33 eV too low (21%), and its energies to free an H atom 0.48 eV too high (18%). Some of the measured barriers count from H₂ dissolved in the oxide, which could move that first error by 0.1 eV (6%) either way. Those are all in Si, SiGe, SiC or SiO₂, and no other material's, passivant's or step's energy was checked. r²SCAN's anharmonic X–H stretches were on average 2.6% from 12 measured ones, some of them on free surfaces. That failed our check, as it did no better between like cases than predicting no change. Against 10 measured levels of dangling bonds at Si and SiC under SiO₂, HSE06 was 0.58 eV off on average (28% of the gap). That failed our check, as it did no better between like cases than predicting no change. On Si its +1/0 levels were on average 0.31 eV too low (28%), and its 0/−1 levels 0.13 eV too high (12%). On SiC those of a C adatom over a second-layer C, which may not be the measured centre, were 2.01 eV too high (62%). On the hollow site, which was tried afterwards, its +1/0 level was 0.43 eV too low (13%), and its 0/−1 level 0.92 eV too high (28%). Against 46 measured levels of main-group defects in bulk crystals, placed in the middle of such stacks' channels, HSE06 gave a value for 43, and was 0.13 eV off on average (7% of the gap). That missed our marks, but beat predicting no change between like cases. Against 24 measured levels of transition metals placed likewise, HSE06 was 0.18 eV off on average (13% of the gap). That passed our check. Against 9 measured levels in insulators, which are less surely assigned, HSE06 gave a value for 7, and was 0.54 eV off on average (8% of the insulator's calculated gap), mostly too low. That missed our marks, but beat predicting no change between like cases. Against 36 measured valence offsets at insulators, HSE06 was 0.73 eV off on average (36% of their size), mostly too low. That missed our marks, but beat predicting no change between like cases. HSE06's isotropic hyperfine couplings were a median of 22% from 9 measured ones. That missed our marks, but beat predicting no change between like cases. For SiO₂ on the polar faces of GaN, the HSE06 barrier for holes from GaN into amorphous SiO₂, at its (0001) face, is 1.16 eV (53%) under the median of 4 laboratories' measurements, which span 1.4 eV. For SiO₂ on the polar faces of GaN, the HSE06 barrier for holes from GaN into amorphous SiO₂, at its (000-1) face, is 1.60 eV (60%) under the median of 2 laboratories' measurements, which span 1.1 eV. For SiO₂ on the polar faces of GaN, the HSE06 barrier for electrons from GaN into amorphous SiO₂, at its (0001) face, is 0.31 eV (11%) over one laboratory's measurement. For SiO₂ on the polar faces of GaN, the HSE06 barrier for electrons from GaN into amorphous SiO₂, at its (000-1) face, is 1.10 eV (52%) over one laboratory's measurement."], "members": [{"member": "at a depth of 1.3 Å (N133, which was bonded to four Ga)", "note": "At mid-gap HSE06 has the charge −1 when bare, and 0 with the passivant. In HSE06's charge +6, +5, +4, +3, +2, +1, 0 and −1 the passivant isn't bonded to C267, as it is in the rest. A level between the two sorts moves the passivant, which may have a barrier. Bare: In HSE06 these atoms have left their sites in the clean stack, by up to 4.2 Å: in charge +5, +4, +3 and +2, C267 and Ga149. The energies and levels of such a charge include that rearrangement. Bare: In HSE06's charge +5, +4, +3 and +2 one of the stack's own H atoms has left its bond (Ga141–H155), which makes another defect. Its energy and levels include that reaction. With the passivant: In HSE06 these atoms have left their sites in the clean stack, by up to 4.2 Å: in charge +6, +5, +4, +3 and +2, C267, Ga149 and O247; in charge −2, Ga149. The energies and levels of such a charge include that rearrangement. With the passivant: In charge +5 the atoms ended in different forms in HSE06 and r²SCAN, so part of their difference is one of structure. With the passivant: In HSE06's charge +6, +5, +4, +3 and +2 one of the stack's own H atoms has left its bond (Ga141–H155), which makes another defect. Its energy and levels include that reaction.", "HSE06": 3.92, "HISS": 3.98, "r²SCAN": 3.74}, {"member": "at a depth of 3.9 Å (N101, which was bonded to four Ga)", "note": "At mid-gap HSE06 has the charge −1 when bare, and 0 with the passivant.", "HSE06": 2.66, "HISS": 2.61, "r²SCAN": 2.55}, {"member": "at a depth of 6.6 Å (N68, which was bonded to four Ga)", "note": "At mid-gap HSE06 has the charge −1 when bare, and 0 with the passivant. In HSE06's charge +6, +5, +4, +3 and +1 the passivant isn't bonded to C267, as it is in the rest. A level between the two sorts moves the passivant, which may have a barrier. Bare: In HSE06 these atoms have left their sites in the clean stack, by up to 2.1 Å: in charge +5, +4, +3 and +2, C267. The energies and levels of such a charge include that rearrangement. Bare: In HSE06's charge +5, +4 and +3 the stack has rebonded well beyond the defect, and an atom over 5 Å away has moved by over 1 Å. Its energy and levels include that rearrangement. Bare: In HSE06 the far atoms' potential fits the model of charge +5, +4 and +3 poorly, so its correction is less sure. With the passivant: In HSE06 these atoms have left their sites in the clean stack, by up to 2.0 Å: in charge +6, +5, +4 and +3, C267. The energies and levels of such a charge include that rearrangement. With the passivant: In HSE06's charge +6, +5, +4 and +3 the stack has rebonded well beyond the defect, and an atom over 5 Å away has moved by over 1 Å. Its energy and levels include that rearrangement. With the passivant: In HSE06 the far atoms' potential fits the model of charge +6 and +5 poorly, so its correction is less sure.", "HSE06": 2.61, "HISS": 2.57, "r²SCAN": 2.5}], "agreement": {"margin": 0.05, "all methods": {"on_each_member's_sign": {"agree": 3, "disagree": 0}, "on_each_pair's_order": {"agree": 2, "disagree": 0, "too_close_to_tell": 1}}, "HISS against HSE06": {"on_each_member's_sign": {"agree": 3, "disagree": 0}, "on_each_pair's_order": {"agree": 2, "disagree": 0, "too_close_to_tell": 1}, "mean_difference": -0.01, "mean_absolute_difference_as_percent_of_the_mean_size": 1.6, "mean_absolute_difference_in_changes_between_members_as_percent_of_their_mean_size": 8.4}, "r²SCAN against HSE06": {"on_each_member's_sign": {"agree": 3, "disagree": 0}, "on_each_pair's_order": {"agree": 2, "disagree": 0, "too_close_to_tell": 1}, "mean_difference": -0.133, "mean_absolute_difference_as_percent_of_the_mean_size": 4.4, "mean_absolute_difference_in_changes_between_members_as_percent_of_their_mean_size": 5.3}}}, {"quantity": "the energy that passivation takes up, in eV, with atoms exchanged with their elements and the Fermi level at mid-gap in GaN", "methods_and_checks": ["Plane-wave PAW DFT, with waves that fade out about a cutoff of 510 eV and end at 561, the one k-point (¼, ¼, ¼) and 0.01 eV of Gaussian smearing. The meta-GGA r²SCAN and the screened hybrid HSE06 each relaxed all the atoms, at a fixed lattice. The learned potential PET-MAD proposed the forms. Each defect is in its lowest held charge, and a group such as OH is whole unless a note says otherwise. A layer's band edges are calculated apart, in the same functional on a k-mesh, and lined up by the potential at its inner atoms. They are the bulk material's, and lack a thin layer's confinement, though a monolayer's are those of the lone sheet. A crystal's have r²SCAN's shift from spin–orbit coupling, which nothing else has, and a glass's lie in the tails of its bands. Against 10 measured activation energies of H₂'s reaction with dangling bonds and of the H's loss, with zero-point terms, HSE06 was 0.35 eV off on average (16% of their size). That missed our marks, but beat predicting no change between like cases. The others' mean misses were: HISS 0.36 eV (17%), r²SCAN 0.39 eV (18%). At the Si and Ge of a channel, its barriers counted from H₂ in the gas were on average 0.33 eV too low (21%), and its energies to free an H atom 0.48 eV too high (18%). Some of the measured barriers count from H₂ dissolved in the oxide, which could move that first error by 0.1 eV (6%) either way. Those are all in Si, SiGe, SiC or SiO₂, and no other material's, passivant's or step's energy was checked. r²SCAN's anharmonic X–H stretches were on average 2.6% from 12 measured ones, some of them on free surfaces. That failed our check, as it did no better between like cases than predicting no change. Against 10 measured levels of dangling bonds at Si and SiC under SiO₂, HSE06 was 0.58 eV off on average (28% of the gap). That failed our check, as it did no better between like cases than predicting no change. On Si its +1/0 levels were on average 0.31 eV too low (28%), and its 0/−1 levels 0.13 eV too high (12%). On SiC those of a C adatom over a second-layer C, which may not be the measured centre, were 2.01 eV too high (62%). On the hollow site, which was tried afterwards, its +1/0 level was 0.43 eV too low (13%), and its 0/−1 level 0.92 eV too high (28%). Against 46 measured levels of main-group defects in bulk crystals, placed in the middle of such stacks' channels, HSE06 gave a value for 43, and was 0.13 eV off on average (7% of the gap). That missed our marks, but beat predicting no change between like cases. Against 24 measured levels of transition metals placed likewise, HSE06 was 0.18 eV off on average (13% of the gap). That passed our check. Against 9 measured levels in insulators, which are less surely assigned, HSE06 gave a value for 7, and was 0.54 eV off on average (8% of the insulator's calculated gap), mostly too low. That missed our marks, but beat predicting no change between like cases. Against 36 measured valence offsets at insulators, HSE06 was 0.73 eV off on average (36% of their size), mostly too low. That missed our marks, but beat predicting no change between like cases. HSE06's isotropic hyperfine couplings were a median of 22% from 9 measured ones. That missed our marks, but beat predicting no change between like cases. For SiO₂ on the polar faces of GaN, the HSE06 barrier for holes from GaN into amorphous SiO₂, at its (0001) face, is 1.16 eV (53%) under the median of 4 laboratories' measurements, which span 1.4 eV. For SiO₂ on the polar faces of GaN, the HSE06 barrier for holes from GaN into amorphous SiO₂, at its (000-1) face, is 1.60 eV (60%) under the median of 2 laboratories' measurements, which span 1.1 eV. For SiO₂ on the polar faces of GaN, the HSE06 barrier for electrons from GaN into amorphous SiO₂, at its (0001) face, is 0.31 eV (11%) over one laboratory's measurement. For SiO₂ on the polar faces of GaN, the HSE06 barrier for electrons from GaN into amorphous SiO₂, at its (000-1) face, is 1.10 eV (52%) over one laboratory's measurement."], "members": [{"member": "at a depth of 1.3 Å (N133, which was bonded to four Ga)", "note": "At mid-gap HSE06 has the charge −1 when bare, and 0 with the passivant. In HSE06's charge +6, +5, +4, +3, +2, +1, 0 and −1 the passivant isn't bonded to C267, as it is in the rest. A level between the two sorts moves the passivant, which may have a barrier. Bare: In HSE06 these atoms have left their sites in the clean stack, by up to 4.2 Å: in charge +5, +4, +3 and +2, C267 and Ga149. The energies and levels of such a charge include that rearrangement. Bare: In HSE06's charge +5, +4, +3 and +2 one of the stack's own H atoms has left its bond (Ga141–H155), which makes another defect. Its energy and levels include that reaction. With the passivant: In HSE06 these atoms have left their sites in the clean stack, by up to 4.2 Å: in charge +6, +5, +4, +3 and +2, C267, Ga149 and O247; in charge −2, Ga149. The energies and levels of such a charge include that rearrangement. With the passivant: In charge +5 the atoms ended in different forms in HSE06 and r²SCAN, so part of their difference is one of structure. With the passivant: In HSE06's charge +6, +5, +4, +3 and +2 one of the stack's own H atoms has left its bond (Ga141–H155), which makes another defect. Its energy and levels include that reaction.", "HSE06": -1.65, "HISS": -1.72, "r²SCAN": -1.41}, {"member": "at a depth of 3.9 Å (N101, which was bonded to four Ga)", "note": "At mid-gap HSE06 has the charge −1 when bare, and 0 with the passivant.", "HSE06": -0.39, "HISS": -0.35, "r²SCAN": -0.22}, {"member": "at a depth of 6.6 Å (N68, which was bonded to four Ga)", "note": "At mid-gap HSE06 has the charge −1 when bare, and 0 with the passivant. In HSE06's charge +6, +5, +4, +3 and +1 the passivant isn't bonded to C267, as it is in the rest. A level between the two sorts moves the passivant, which may have a barrier. Bare: In HSE06 these atoms have left their sites in the clean stack, by up to 2.1 Å: in charge +5, +4, +3 and +2, C267. The energies and levels of such a charge include that rearrangement. Bare: In HSE06's charge +5, +4 and +3 the stack has rebonded well beyond the defect, and an atom over 5 Å away has moved by over 1 Å. Its energy and levels include that rearrangement. Bare: In HSE06 the far atoms' potential fits the model of charge +5, +4 and +3 poorly, so its correction is less sure. With the passivant: In HSE06 these atoms have left their sites in the clean stack, by up to 2.0 Å: in charge +6, +5, +4 and +3, C267. The energies and levels of such a charge include that rearrangement. With the passivant: In HSE06's charge +6, +5, +4 and +3 the stack has rebonded well beyond the defect, and an atom over 5 Å away has moved by over 1 Å. Its energy and levels include that rearrangement. With the passivant: In HSE06 the far atoms' potential fits the model of charge +6 and +5 poorly, so its correction is less sure.", "HSE06": -0.35, "HISS": -0.31, "r²SCAN": -0.16}], "agreement": {"margin": 0.05, "all methods": {"on_each_member's_sign": {"agree": 3, "disagree": 0}, "on_each_pair's_order": {"agree": 2, "disagree": 0, "too_close_to_tell": 1}}, "HISS against HSE06": {"on_each_member's_sign": {"agree": 3, "disagree": 0}, "on_each_pair's_order": {"agree": 2, "disagree": 0, "too_close_to_tell": 1}, "mean_difference": 0.00333, "mean_absolute_difference_as_percent_of_the_mean_size": 6.3, "mean_absolute_difference_in_changes_between_members_as_percent_of_their_mean_size": 8.5}, "r²SCAN against HSE06": {"on_each_member's_sign": {"agree": 3, "disagree": 0}, "on_each_pair's_order": {"agree": 2, "disagree": 0, "too_close_to_tell": 1}, "mean_difference": 0.2, "mean_absolute_difference_as_percent_of_the_mean_size": 25.1, "mean_absolute_difference_in_changes_between_members_as_percent_of_their_mean_size": 5.4}}}, {"quantity": "the level +6/+5 with the passivant, in eV over the valence edge of GaN", "methods_and_checks": ["Plane-wave PAW DFT, with waves that fade out about a cutoff of 510 eV and end at 561, the one k-point (¼, ¼, ¼) and 0.01 eV of Gaussian smearing. The meta-GGA r²SCAN and the screened hybrid HSE06 each relaxed all the atoms, at a fixed lattice. The learned potential PET-MAD proposed the forms. Each defect is in its lowest held charge, and a group such as OH is whole unless a note says otherwise. A layer's band edges are calculated apart, in the same functional on a k-mesh, and lined up by the potential at its inner atoms. They are the bulk material's, and lack a thin layer's confinement, though a monolayer's are those of the lone sheet. A crystal's have r²SCAN's shift from spin–orbit coupling, which nothing else has, and a glass's lie in the tails of its bands. Against 10 measured activation energies of H₂'s reaction with dangling bonds and of the H's loss, with zero-point terms, HSE06 was 0.35 eV off on average (16% of their size). That missed our marks, but beat predicting no change between like cases. The others' mean misses were: HISS 0.36 eV (17%), r²SCAN 0.39 eV (18%). At the Si and Ge of a channel, its barriers counted from H₂ in the gas were on average 0.33 eV too low (21%), and its energies to free an H atom 0.48 eV too high (18%). Some of the measured barriers count from H₂ dissolved in the oxide, which could move that first error by 0.1 eV (6%) either way. Those are all in Si, SiGe, SiC or SiO₂, and no other material's, passivant's or step's energy was checked. r²SCAN's anharmonic X–H stretches were on average 2.6% from 12 measured ones, some of them on free surfaces. That failed our check, as it did no better between like cases than predicting no change. Against 10 measured levels of dangling bonds at Si and SiC under SiO₂, HSE06 was 0.58 eV off on average (28% of the gap). That failed our check, as it did no better between like cases than predicting no change. On Si its +1/0 levels were on average 0.31 eV too low (28%), and its 0/−1 levels 0.13 eV too high (12%). On SiC those of a C adatom over a second-layer C, which may not be the measured centre, were 2.01 eV too high (62%). On the hollow site, which was tried afterwards, its +1/0 level was 0.43 eV too low (13%), and its 0/−1 level 0.92 eV too high (28%). Against 46 measured levels of main-group defects in bulk crystals, placed in the middle of such stacks' channels, HSE06 gave a value for 43, and was 0.13 eV off on average (7% of the gap). That missed our marks, but beat predicting no change between like cases. Against 24 measured levels of transition metals placed likewise, HSE06 was 0.18 eV off on average (13% of the gap). That passed our check. Against 9 measured levels in insulators, which are less surely assigned, HSE06 gave a value for 7, and was 0.54 eV off on average (8% of the insulator's calculated gap), mostly too low. That missed our marks, but beat predicting no change between like cases. Against 36 measured valence offsets at insulators, HSE06 was 0.73 eV off on average (36% of their size), mostly too low. That missed our marks, but beat predicting no change between like cases. HSE06's isotropic hyperfine couplings were a median of 22% from 9 measured ones. That missed our marks, but beat predicting no change between like cases. For SiO₂ on the polar faces of GaN, the HSE06 barrier for holes from GaN into amorphous SiO₂, at its (0001) face, is 1.16 eV (53%) under the median of 4 laboratories' measurements, which span 1.4 eV. For SiO₂ on the polar faces of GaN, the HSE06 barrier for holes from GaN into amorphous SiO₂, at its (000-1) face, is 1.60 eV (60%) under the median of 2 laboratories' measurements, which span 1.1 eV. For SiO₂ on the polar faces of GaN, the HSE06 barrier for electrons from GaN into amorphous SiO₂, at its (0001) face, is 0.31 eV (11%) over one laboratory's measurement. For SiO₂ on the polar faces of GaN, the HSE06 barrier for electrons from GaN into amorphous SiO₂, at its (000-1) face, is 1.10 eV (52%) over one laboratory's measurement."], "members": [{"member": "at a depth of 1.3 Å (N133, which was bonded to four Ga)", "note": "In HSE06 these two charges are never the lowest together. In HSE06's charge +6, +5, +4, +3, +2, +1, 0 and −1 the passivant isn't bonded to C267, as it is in the rest. A level between the two sorts moves the passivant, which may have a barrier. Bare: In HSE06 these atoms have left their sites in the clean stack, by up to 4.2 Å: in charge +5, +4, +3 and +2, C267 and Ga149. The energies and levels of such a charge include that rearrangement. Bare: In HSE06's charge +5, +4, +3 and +2 one of the stack's own H atoms has left its bond (Ga141–H155), which makes another defect. Its energy and levels include that reaction. With the passivant: In HSE06 these atoms have left their sites in the clean stack, by up to 4.2 Å: in charge +6, +5, +4, +3 and +2, C267, Ga149 and O247; in charge −2, Ga149. The energies and levels of such a charge include that rearrangement. With the passivant: In charge +5 the atoms ended in different forms in HSE06 and r²SCAN, so part of their difference is one of structure. With the passivant: In HSE06's charge +6, +5, +4, +3 and +2 one of the stack's own H atoms has left its bond (Ga141–H155), which makes another defect. Its energy and levels include that reaction.", "HSE06": 0.4, "TASK": 0.02}, {"member": "at a depth of 6.6 Å (N68, which was bonded to four Ga)", "note": "In HSE06 these two charges are never the lowest together. In HSE06's charge +6, +5, +4, +3 and +1 the passivant isn't bonded to C267, as it is in the rest. A level between the two sorts moves the passivant, which may have a barrier. Bare: In HSE06 these atoms have left their sites in the clean stack, by up to 2.1 Å: in charge +5, +4, +3 and +2, C267. The energies and levels of such a charge include that rearrangement. Bare: In HSE06's charge +5, +4 and +3 the stack has rebonded well beyond the defect, and an atom over 5 Å away has moved by over 1 Å. Its energy and levels include that rearrangement. Bare: In HSE06 the far atoms' potential fits the model of charge +5, +4 and +3 poorly, so its correction is less sure. With the passivant: In HSE06 these atoms have left their sites in the clean stack, by up to 2.0 Å: in charge +6, +5, +4 and +3, C267. The energies and levels of such a charge include that rearrangement. With the passivant: In HSE06's charge +6, +5, +4 and +3 the stack has rebonded well beyond the defect, and an atom over 5 Å away has moved by over 1 Å. Its energy and levels include that rearrangement. With the passivant: In HSE06 the far atoms' potential fits the model of charge +6 and +5 poorly, so its correction is less sure.", "HSE06": 0.3, "HISS": 0.66, "TASK": -0.08}]}, {"quantity": "the level +5/+4 with the passivant, in eV over the valence edge of GaN", "methods_and_checks": ["Plane-wave PAW DFT, with waves that fade out about a cutoff of 510 eV and end at 561, the one k-point (¼, ¼, ¼) and 0.01 eV of Gaussian smearing. The meta-GGA r²SCAN and the screened hybrid HSE06 each relaxed all the atoms, at a fixed lattice. The learned potential PET-MAD proposed the forms. Each defect is in its lowest held charge, and a group such as OH is whole unless a note says otherwise. A layer's band edges are calculated apart, in the same functional on a k-mesh, and lined up by the potential at its inner atoms. They are the bulk material's, and lack a thin layer's confinement, though a monolayer's are those of the lone sheet. A crystal's have r²SCAN's shift from spin–orbit coupling, which nothing else has, and a glass's lie in the tails of its bands. Against 10 measured activation energies of H₂'s reaction with dangling bonds and of the H's loss, with zero-point terms, HSE06 was 0.35 eV off on average (16% of their size). That missed our marks, but beat predicting no change between like cases. The others' mean misses were: HISS 0.36 eV (17%), r²SCAN 0.39 eV (18%). At the Si and Ge of a channel, its barriers counted from H₂ in the gas were on average 0.33 eV too low (21%), and its energies to free an H atom 0.48 eV too high (18%). Some of the measured barriers count from H₂ dissolved in the oxide, which could move that first error by 0.1 eV (6%) either way. Those are all in Si, SiGe, SiC or SiO₂, and no other material's, passivant's or step's energy was checked. r²SCAN's anharmonic X–H stretches were on average 2.6% from 12 measured ones, some of them on free surfaces. That failed our check, as it did no better between like cases than predicting no change. Against 10 measured levels of dangling bonds at Si and SiC under SiO₂, HSE06 was 0.58 eV off on average (28% of the gap). That failed our check, as it did no better between like cases than predicting no change. On Si its +1/0 levels were on average 0.31 eV too low (28%), and its 0/−1 levels 0.13 eV too high (12%). On SiC those of a C adatom over a second-layer C, which may not be the measured centre, were 2.01 eV too high (62%). On the hollow site, which was tried afterwards, its +1/0 level was 0.43 eV too low (13%), and its 0/−1 level 0.92 eV too high (28%). Against 46 measured levels of main-group defects in bulk crystals, placed in the middle of such stacks' channels, HSE06 gave a value for 43, and was 0.13 eV off on average (7% of the gap). That missed our marks, but beat predicting no change between like cases. Against 24 measured levels of transition metals placed likewise, HSE06 was 0.18 eV off on average (13% of the gap). That passed our check. Against 9 measured levels in insulators, which are less surely assigned, HSE06 gave a value for 7, and was 0.54 eV off on average (8% of the insulator's calculated gap), mostly too low. That missed our marks, but beat predicting no change between like cases. Against 36 measured valence offsets at insulators, HSE06 was 0.73 eV off on average (36% of their size), mostly too low. That missed our marks, but beat predicting no change between like cases. HSE06's isotropic hyperfine couplings were a median of 22% from 9 measured ones. That missed our marks, but beat predicting no change between like cases. For SiO₂ on the polar faces of GaN, the HSE06 barrier for holes from GaN into amorphous SiO₂, at its (0001) face, is 1.16 eV (53%) under the median of 4 laboratories' measurements, which span 1.4 eV. For SiO₂ on the polar faces of GaN, the HSE06 barrier for holes from GaN into amorphous SiO₂, at its (000-1) face, is 1.60 eV (60%) under the median of 2 laboratories' measurements, which span 1.1 eV. For SiO₂ on the polar faces of GaN, the HSE06 barrier for electrons from GaN into amorphous SiO₂, at its (0001) face, is 0.31 eV (11%) over one laboratory's measurement. For SiO₂ on the polar faces of GaN, the HSE06 barrier for electrons from GaN into amorphous SiO₂, at its (000-1) face, is 1.10 eV (52%) over one laboratory's measurement."], "members": [{"member": "at a depth of 1.3 Å (N133, which was bonded to four Ga)", "note": "In HSE06 these two charges are never the lowest together. In HSE06's charge +6, +5, +4, +3, +2, +1, 0 and −1 the passivant isn't bonded to C267, as it is in the rest. A level between the two sorts moves the passivant, which may have a barrier. Bare: In HSE06 these atoms have left their sites in the clean stack, by up to 4.2 Å: in charge +5, +4, +3 and +2, C267 and Ga149. The energies and levels of such a charge include that rearrangement. Bare: In HSE06's charge +5, +4, +3 and +2 one of the stack's own H atoms has left its bond (Ga141–H155), which makes another defect. Its energy and levels include that reaction. With the passivant: In HSE06 these atoms have left their sites in the clean stack, by up to 4.2 Å: in charge +6, +5, +4, +3 and +2, C267, Ga149 and O247; in charge −2, Ga149. The energies and levels of such a charge include that rearrangement. With the passivant: In charge +5 the atoms ended in different forms in HSE06 and r²SCAN, so part of their difference is one of structure. With the passivant: In HSE06's charge +6, +5, +4, +3 and +2 one of the stack's own H atoms has left its bond (Ga141–H155), which makes another defect. Its energy and levels include that reaction."}, {"member": "at a depth of 6.6 Å (N68, which was bonded to four Ga)", "note": "In HSE06 these two charges are never the lowest together. In HSE06's charge +6, +5, +4, +3 and +1 the passivant isn't bonded to C267, as it is in the rest. A level between the two sorts moves the passivant, which may have a barrier. Bare: In HSE06 these atoms have left their sites in the clean stack, by up to 2.1 Å: in charge +5, +4, +3 and +2, C267. The energies and levels of such a charge include that rearrangement. Bare: In HSE06's charge +5, +4 and +3 the stack has rebonded well beyond the defect, and an atom over 5 Å away has moved by over 1 Å. Its energy and levels include that rearrangement. Bare: In HSE06 the far atoms' potential fits the model of charge +5, +4 and +3 poorly, so its correction is less sure. With the passivant: In HSE06 these atoms have left their sites in the clean stack, by up to 2.0 Å: in charge +6, +5, +4 and +3, C267. The energies and levels of such a charge include that rearrangement. With the passivant: In HSE06's charge +6, +5, +4 and +3 the stack has rebonded well beyond the defect, and an atom over 5 Å away has moved by over 1 Å. Its energy and levels include that rearrangement. With the passivant: In HSE06 the far atoms' potential fits the model of charge +6 and +5 poorly, so its correction is less sure.", "HSE06": -0.04, "HISS": 0.35, "TASK": -0.43}]}, {"quantity": "the level +4/+3 with the passivant, in eV over the valence edge of GaN", "methods_and_checks": ["Plane-wave PAW DFT, with waves that fade out about a cutoff of 510 eV and end at 561, the one k-point (¼, ¼, ¼) and 0.01 eV of Gaussian smearing. The meta-GGA r²SCAN and the screened hybrid HSE06 each relaxed all the atoms, at a fixed lattice. The learned potential PET-MAD proposed the forms. Each defect is in its lowest held charge, and a group such as OH is whole unless a note says otherwise. A layer's band edges are calculated apart, in the same functional on a k-mesh, and lined up by the potential at its inner atoms. They are the bulk material's, and lack a thin layer's confinement, though a monolayer's are those of the lone sheet. A crystal's have r²SCAN's shift from spin–orbit coupling, which nothing else has, and a glass's lie in the tails of its bands. Against 10 measured activation energies of H₂'s reaction with dangling bonds and of the H's loss, with zero-point terms, HSE06 was 0.35 eV off on average (16% of their size). That missed our marks, but beat predicting no change between like cases. The others' mean misses were: HISS 0.36 eV (17%), r²SCAN 0.39 eV (18%). At the Si and Ge of a channel, its barriers counted from H₂ in the gas were on average 0.33 eV too low (21%), and its energies to free an H atom 0.48 eV too high (18%). Some of the measured barriers count from H₂ dissolved in the oxide, which could move that first error by 0.1 eV (6%) either way. Those are all in Si, SiGe, SiC or SiO₂, and no other material's, passivant's or step's energy was checked. r²SCAN's anharmonic X–H stretches were on average 2.6% from 12 measured ones, some of them on free surfaces. That failed our check, as it did no better between like cases than predicting no change. Against 10 measured levels of dangling bonds at Si and SiC under SiO₂, HSE06 was 0.58 eV off on average (28% of the gap). That failed our check, as it did no better between like cases than predicting no change. On Si its +1/0 levels were on average 0.31 eV too low (28%), and its 0/−1 levels 0.13 eV too high (12%). On SiC those of a C adatom over a second-layer C, which may not be the measured centre, were 2.01 eV too high (62%). On the hollow site, which was tried afterwards, its +1/0 level was 0.43 eV too low (13%), and its 0/−1 level 0.92 eV too high (28%). Against 46 measured levels of main-group defects in bulk crystals, placed in the middle of such stacks' channels, HSE06 gave a value for 43, and was 0.13 eV off on average (7% of the gap). That missed our marks, but beat predicting no change between like cases. Against 24 measured levels of transition metals placed likewise, HSE06 was 0.18 eV off on average (13% of the gap). That passed our check. Against 9 measured levels in insulators, which are less surely assigned, HSE06 gave a value for 7, and was 0.54 eV off on average (8% of the insulator's calculated gap), mostly too low. That missed our marks, but beat predicting no change between like cases. Against 36 measured valence offsets at insulators, HSE06 was 0.73 eV off on average (36% of their size), mostly too low. That missed our marks, but beat predicting no change between like cases. HSE06's isotropic hyperfine couplings were a median of 22% from 9 measured ones. That missed our marks, but beat predicting no change between like cases. For SiO₂ on the polar faces of GaN, the HSE06 barrier for holes from GaN into amorphous SiO₂, at its (0001) face, is 1.16 eV (53%) under the median of 4 laboratories' measurements, which span 1.4 eV. For SiO₂ on the polar faces of GaN, the HSE06 barrier for holes from GaN into amorphous SiO₂, at its (000-1) face, is 1.60 eV (60%) under the median of 2 laboratories' measurements, which span 1.1 eV. For SiO₂ on the polar faces of GaN, the HSE06 barrier for electrons from GaN into amorphous SiO₂, at its (0001) face, is 0.31 eV (11%) over one laboratory's measurement. For SiO₂ on the polar faces of GaN, the HSE06 barrier for electrons from GaN into amorphous SiO₂, at its (000-1) face, is 1.10 eV (52%) over one laboratory's measurement."], "members": [{"member": "at a depth of 1.3 Å (N133, which was bonded to four Ga)", "note": "In HSE06 these two charges are never the lowest together. In HSE06's charge +6, +5, +4, +3, +2, +1, 0 and −1 the passivant isn't bonded to C267, as it is in the rest. A level between the two sorts moves the passivant, which may have a barrier. Bare: In HSE06 these atoms have left their sites in the clean stack, by up to 4.2 Å: in charge +5, +4, +3 and +2, C267 and Ga149. The energies and levels of such a charge include that rearrangement. Bare: In HSE06's charge +5, +4, +3 and +2 one of the stack's own H atoms has left its bond (Ga141–H155), which makes another defect. Its energy and levels include that reaction. With the passivant: In HSE06 these atoms have left their sites in the clean stack, by up to 4.2 Å: in charge +6, +5, +4, +3 and +2, C267, Ga149 and O247; in charge −2, Ga149. The energies and levels of such a charge include that rearrangement. With the passivant: In charge +5 the atoms ended in different forms in HSE06 and r²SCAN, so part of their difference is one of structure. With the passivant: In HSE06's charge +6, +5, +4, +3 and +2 one of the stack's own H atoms has left its bond (Ga141–H155), which makes another defect. Its energy and levels include that reaction.", "HSE06": 1.23, "HISS": 1.54, "TASK": 0.86, "r²SCAN": 0.62}, {"member": "at a depth of 6.6 Å (N68, which was bonded to four Ga)", "note": "In HSE06 these two charges are never the lowest together. In HSE06's charge +6, +5, +4, +3 and +1 the passivant isn't bonded to C267, as it is in the rest. A level between the two sorts moves the passivant, which may have a barrier. Bare: In HSE06 these atoms have left their sites in the clean stack, by up to 2.1 Å: in charge +5, +4, +3 and +2, C267. The energies and levels of such a charge include that rearrangement. Bare: In HSE06's charge +5, +4 and +3 the stack has rebonded well beyond the defect, and an atom over 5 Å away has moved by over 1 Å. Its energy and levels include that rearrangement. Bare: In HSE06 the far atoms' potential fits the model of charge +5, +4 and +3 poorly, so its correction is less sure. With the passivant: In HSE06 these atoms have left their sites in the clean stack, by up to 2.0 Å: in charge +6, +5, +4 and +3, C267. The energies and levels of such a charge include that rearrangement. With the passivant: In HSE06's charge +6, +5, +4 and +3 the stack has rebonded well beyond the defect, and an atom over 5 Å away has moved by over 1 Å. Its energy and levels include that rearrangement. With the passivant: In HSE06 the far atoms' potential fits the model of charge +6 and +5 poorly, so its correction is less sure.", "HSE06": 0.41, "HISS": 0.74, "TASK": -0.1}], "agreement": {"margin": 0.05, "HISS against HSE06": {"on_each_member's_sign": {"agree": 2, "disagree": 0}, "on_each_pair's_order": {"agree": 1, "disagree": 0}, "mean_difference": 0.32, "mean_absolute_difference_as_percent_of_the_mean_size": 39.0, "mean_absolute_difference_in_changes_between_members_as_percent_of_their_mean_size": 2.4}, "TASK against HSE06": {"on_each_member's_sign": {"agree": 1, "disagree": 1}, "on_each_pair's_order": {"agree": 1, "disagree": 0}, "mean_difference": -0.44, "mean_absolute_difference_as_percent_of_the_mean_size": 53.7, "mean_absolute_difference_in_changes_between_members_as_percent_of_their_mean_size": 17.1}}}, {"quantity": "the level +1/0 with the passivant, in eV over the valence edge of GaN", "methods_and_checks": ["Plane-wave PAW DFT, with waves that fade out about a cutoff of 510 eV and end at 561, the one k-point (¼, ¼, ¼) and 0.01 eV of Gaussian smearing. The meta-GGA r²SCAN and the screened hybrid HSE06 each relaxed all the atoms, at a fixed lattice. The learned potential PET-MAD proposed the forms. Each defect is in its lowest held charge, and a group such as OH is whole unless a note says otherwise. A layer's band edges are calculated apart, in the same functional on a k-mesh, and lined up by the potential at its inner atoms. They are the bulk material's, and lack a thin layer's confinement, though a monolayer's are those of the lone sheet. A crystal's have r²SCAN's shift from spin–orbit coupling, which nothing else has, and a glass's lie in the tails of its bands. Against 10 measured activation energies of H₂'s reaction with dangling bonds and of the H's loss, with zero-point terms, HSE06 was 0.35 eV off on average (16% of their size). That missed our marks, but beat predicting no change between like cases. The others' mean misses were: HISS 0.36 eV (17%), r²SCAN 0.39 eV (18%). At the Si and Ge of a channel, its barriers counted from H₂ in the gas were on average 0.33 eV too low (21%), and its energies to free an H atom 0.48 eV too high (18%). Some of the measured barriers count from H₂ dissolved in the oxide, which could move that first error by 0.1 eV (6%) either way. Those are all in Si, SiGe, SiC or SiO₂, and no other material's, passivant's or step's energy was checked. r²SCAN's anharmonic X–H stretches were on average 2.6% from 12 measured ones, some of them on free surfaces. That failed our check, as it did no better between like cases than predicting no change. Against 10 measured levels of dangling bonds at Si and SiC under SiO₂, HSE06 was 0.58 eV off on average (28% of the gap). That failed our check, as it did no better between like cases than predicting no change. On Si its +1/0 levels were on average 0.31 eV too low (28%), and its 0/−1 levels 0.13 eV too high (12%). On SiC those of a C adatom over a second-layer C, which may not be the measured centre, were 2.01 eV too high (62%). On the hollow site, which was tried afterwards, its +1/0 level was 0.43 eV too low (13%), and its 0/−1 level 0.92 eV too high (28%). Against 46 measured levels of main-group defects in bulk crystals, placed in the middle of such stacks' channels, HSE06 gave a value for 43, and was 0.13 eV off on average (7% of the gap). That missed our marks, but beat predicting no change between like cases. Against 24 measured levels of transition metals placed likewise, HSE06 was 0.18 eV off on average (13% of the gap). That passed our check. Against 9 measured levels in insulators, which are less surely assigned, HSE06 gave a value for 7, and was 0.54 eV off on average (8% of the insulator's calculated gap), mostly too low. That missed our marks, but beat predicting no change between like cases. Against 36 measured valence offsets at insulators, HSE06 was 0.73 eV off on average (36% of their size), mostly too low. That missed our marks, but beat predicting no change between like cases. HSE06's isotropic hyperfine couplings were a median of 22% from 9 measured ones. That missed our marks, but beat predicting no change between like cases. For SiO₂ on the polar faces of GaN, the HSE06 barrier for holes from GaN into amorphous SiO₂, at its (0001) face, is 1.16 eV (53%) under the median of 4 laboratories' measurements, which span 1.4 eV. For SiO₂ on the polar faces of GaN, the HSE06 barrier for holes from GaN into amorphous SiO₂, at its (000-1) face, is 1.60 eV (60%) under the median of 2 laboratories' measurements, which span 1.1 eV. For SiO₂ on the polar faces of GaN, the HSE06 barrier for electrons from GaN into amorphous SiO₂, at its (0001) face, is 0.31 eV (11%) over one laboratory's measurement. For SiO₂ on the polar faces of GaN, the HSE06 barrier for electrons from GaN into amorphous SiO₂, at its (000-1) face, is 1.10 eV (52%) over one laboratory's measurement."], "members": [{"member": "at a depth of 1.3 Å (N133, which was bonded to four Ga)", "note": "In HSE06 these two charges are never the lowest together. In HSE06's charge +6, +5, +4, +3, +2, +1, 0 and −1 the passivant isn't bonded to C267, as it is in the rest. A level between the two sorts moves the passivant, which may have a barrier. Bare: In HSE06 these atoms have left their sites in the clean stack, by up to 4.2 Å: in charge +5, +4, +3 and +2, C267 and Ga149. The energies and levels of such a charge include that rearrangement. Bare: In HSE06's charge +5, +4, +3 and +2 one of the stack's own H atoms has left its bond (Ga141–H155), which makes another defect. Its energy and levels include that reaction. With the passivant: In HSE06 these atoms have left their sites in the clean stack, by up to 4.2 Å: in charge +6, +5, +4, +3 and +2, C267, Ga149 and O247; in charge −2, Ga149. The energies and levels of such a charge include that rearrangement. With the passivant: In charge +5 the atoms ended in different forms in HSE06 and r²SCAN, so part of their difference is one of structure. With the passivant: In HSE06's charge +6, +5, +4, +3 and +2 one of the stack's own H atoms has left its bond (Ga141–H155), which makes another defect. Its energy and levels include that reaction.", "HSE06": 0.27, "HISS": 0.56, "TASK": -0.09, "r²SCAN": -0.04}, {"member": "at a depth of 3.9 Å (N101, which was bonded to four Ga)", "HSE06": 0.0, "HISS": 0.25, "TASK": -0.33, "r²SCAN": -0.22}, {"member": "at a depth of 6.6 Å (N68, which was bonded to four Ga)", "note": "In HSE06 these two charges are never the lowest together. In HSE06's charge +6, +5, +4, +3 and +1 the passivant isn't bonded to C267, as it is in the rest. A level between the two sorts moves the passivant, which may have a barrier. Bare: In HSE06 these atoms have left their sites in the clean stack, by up to 2.1 Å: in charge +5, +4, +3 and +2, C267. The energies and levels of such a charge include that rearrangement. Bare: In HSE06's charge +5, +4 and +3 the stack has rebonded well beyond the defect, and an atom over 5 Å away has moved by over 1 Å. Its energy and levels include that rearrangement. Bare: In HSE06 the far atoms' potential fits the model of charge +5, +4 and +3 poorly, so its correction is less sure. With the passivant: In HSE06 these atoms have left their sites in the clean stack, by up to 2.0 Å: in charge +6, +5, +4 and +3, C267. The energies and levels of such a charge include that rearrangement. With the passivant: In HSE06's charge +6, +5, +4 and +3 the stack has rebonded well beyond the defect, and an atom over 5 Å away has moved by over 1 Å. Its energy and levels include that rearrangement. With the passivant: In HSE06 the far atoms' potential fits the model of charge +6 and +5 poorly, so its correction is less sure.", "HSE06": -0.31, "HISS": -0.01, "TASK": -0.74}]}]}